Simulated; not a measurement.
{"formula": "TaTe2", "space_group": "C2/m", "property": "plasma frequency and Fermi velocity", "method": {"name": "r²SCAN+rVV10", "program": "The DFT code and BoltzTraP2 26.3.1", "known_error": "In our tests on 28 metals, its plasma frequencies missed the measured ones by 13% in the median and were mostly too high, most of all in the magnets Fe and FeSn, at 1.7 and 2.6 times the measured."}, "notes": ["The remaining notes are on the crystal's structure and ground state.", "A crystal with this formula and space group has been made, but this one began from another, predicted structure, and needn't have the same arrangement of atoms."], "caution": "Some of these results are doubtful; see the notes after them.", "structure": {"cell": {"a": 13.166, "b": 3.659, "c": 7.365, "beta": 111.23}, "sites": [["Ta", "4i", 0.1179, 0, 0.0509], ["Te", "4i", 0.2148, 0, 0.7574], ["Te", "4i", 0.4746, 0, 0.7561]], "relaxed_in": "r²SCAN+rVV10", "starting_structure": "a calculated one from the Alexandria database"}, "values": {"plasma_frequency_eV": null, "rms_fermi_velocity_1e5_m_per_s": null, "resistivity_times_mean_free_path_1e-16_ohm_m2": null}, "ground_state": {"method": "r²SCAN+rVV10", "program": "dft", "energy_above_hull_meV_per_atom": 35, "magnetic_order": "none"}, "notes_on_the_results": {"notes": ["BoltzTraP2 interpolated the bands from 925 irreducible k-points. The sums over the Fermi surface are at 300 K, without spin–orbit coupling. The plasma frequency is Drude's, unscreened. All electrons are taken to have one mean free path λ, which isn't calculated. Correlations that make electrons heavier are left out. The figures below failed a check, so they are only a guide, and aren't given as values.", "The plasma frequency is 0.29 eV at 8° from a, 0.24 along b and 0.12 at 8° from the normal to the ab plane, with a root mean square of 0.23. The root-mean-square velocity is 2.18 × 10⁵ m/s. On their own k-mesh, these sums have 0.012 states per eV and atom at the Fermi level.", "The resistivity times λ is 1400 × 10⁻¹⁶ Ω m² at 8° from a, 2000 along b and 6600 at 8° from the normal to the ab plane, with a harmonic mean of 2200. A product of over 999 isn't given as a value, since it is only rough, and the k-mesh's noise can make it far too low.", "With under 0.02 states per eV and atom at the Fermi level the sums are unsure, since the k-meshes may miss or misjudge such small pockets of carriers. The valence and conduction bands overlap by next to nothing, if at all, so the number of carriers depends strongly on the temperature.", "A plasma frequency under 0.2 eV may be mostly the k-mesh's noise.", "The remaining notes are on the crystal's structure and ground state.", "The crystal lies 35 meV per atom above another structure of this formula, one from the Materials Project in space group C2/m too but with its atoms arranged differently.", "The ground state's bands, in r²SCAN+rVV10, touch or overlap only slightly, and that functional can close a real gap."]}, "run_times": {"this_property": ["r²SCAN+rVV10 single point with band energies, 5 runs (6 atoms, 144 k-points): from 6 s (bands at 352 k-points) to 21 s (bands at 925 k-points) on 16 vCPUs (AMD EPYC), summing to 55 s.", "BoltzTraP2, band interpolation and Boltzmann transport, 3 runs (6 atoms, 3 bands): from 3 s (144 irreducible k-points) to 6 s (925 irreducible k-points) on 4 vCPUs (Intel Xeon), summing to 14 s.", "Together these used 16 vCPU-minutes."]}}